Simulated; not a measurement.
{"formula": "ZnRh5S8", "space_group": "F-43m", "property": "effective masses", "method": {"name": "r²SCAN without spin–orbit coupling or phonons, as the bare bands' conductivity masses, averaged over each edge's carriers at 300 K", "program": "The DFT code and BoltzTraP2 26.3.1", "known_error": "We have no test on magnets or on bands as narrow as its holes', whose masses depend strongly on the functional, and whose real carriers often hop as small polarons."}, "notes": ["The distance to the next band is the least at one k-point, among the states within 0.1 eV of the edge.", "A density-of-states mass is that of one band with both spins which would hold as many carriers.", "The moments are held in their order, which a real crystal may have lost at 300 K. Another order, even of nearly the same energy, can halve or double a heavy mass.", "Coordinates of k are in the reciprocal axes of the conventional cell.", "The remaining notes are on the crystal's structure and ground state.", "r²SCAN can choose the wrong magnetic order, or give one to a crystal that really has none."], "caution": "Some of these results are doubtful; see the notes after them.", "structure": {"cell": {"a": 9.922}, "sites": [["Zn", "4a", 0, 0, 0], ["Rh", "4c", 0.25, 0.25, 0.25], ["Rh", "16e", 0.6245, 0.6245, 0.6245], ["S", "16e", 0.3863, 0.3863, 0.3863], ["S", "16e", 0.8634, 0.8634, 0.8634]], "relaxed_in": "r²SCAN", "starting_structure": "a calculated one from the Alexandria database"}, "values": {"electron_mass_mₑ": 1.0, "electron_density_of_states_mass_mₑ": 0.98, "effective_density_of_conduction_states_at_300_K_per_cm3": 2.4e+19, "conduction_bottom_at": "X", "distance_to_the_next_conduction_band_of_its_spin_eV": 0.08, "distance_to_the_conduction_bottom_of_the_other_spin_eV": 0.74, "hole_mass_mₑ": 3.0, "hole_density_of_states_mass_mₑ": 8.3, "effective_density_of_valence_states_at_300_K_per_cm3": 6e+20, "valence_top_at": "near k = (0.6, 0.6, 0)", "distance_to_the_next_valence_band_of_its_spin_eV": 0.0, "distance_to_the_valence_top_of_the_other_spin_eV": 0.18}, "ground_state": {"method": "r²SCAN", "program": "dft", "energy_above_hull_meV_per_atom": 62, "magnetic_order": "ferromagnetic"}, "notes_on_the_results": {"notes": ["The gap of these bands, 0.17 eV, is well under HSE06's, 0.85, but HSE06 can overstate the gaps of such compounds, so either may be the nearer.", "The real crystal may be a metal, without these band edges.", "The remaining notes are on the crystal's structure and ground state.", "Calculated moments can open a gap as narrow as this crystal's in one that is really a metal, as r²SCAN's do in TaSe₂, though a real gap may also be wider.", "The ground state leaves out spin–orbit coupling, which is strong on Rh, and can change or remove the moments, and with them the order and any gap."]}, "run_times": {"this_property": ["r²SCAN single point with band energies, 6 runs (14 atoms, 256 k-points, spin-polarised): from 11 s (bands at 16 k-points) to 84 s (bands at 320 k-points) on 16 vCPUs (AMD EPYC), summing to 4.0 min.", "r²SCAN single point with band energies (14 atoms, 256 k-points, bands at 1 k-point, spin-polarised): 38 s on 4 vCPUs (Intel Xeon).", "BoltzTraP2, band interpolation and Boltzmann transport (14 atoms, 10 bands, 366 irreducible k-points): 13 s on 4 vCPUs (AMD EPYC).", "Together these used 68 vCPU-minutes."]}}